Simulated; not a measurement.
{"formula": "SrAu2", "space_group": "I4_1/amd", "property": "relaxed structure and formation energy", "method": {"name": "r²SCAN", "program": "dft", "known_error": "On alloys and other crystals with few anions or none in our tests, it missed measured formation enthalpies by 0.05 eV per atom and volumes by 1.5% on average. Its competing phases and elements may have used any of our builds. Put on one zero, their energies agreed within 0.13 meV per atom in nine of ten, but about one magnetic run in fifty ended in another state."}, "notes": ["A learned potential took the relaxation's first steps, and DFT finished it. No distortion of lower symmetry was looked for, except any that an order of spins or orbitals brings, so the crystal may be unstable against one.", "The values with spin–orbit coupling rest on a further run, with no atom moved. All the others leave it out.", "The hull is built from a list of measured and predicted phases of these elements, in the same method. Most of those were relaxed by a learned potential and then loosely by DFT, which in a few left the potential's cell as it was.", "In our tests the cohesive energies of 22 transition metals missed by 0.4 eV per atom on average, and a compound carries its elements' errors in proportion.", "The states at the Fermi level are averaged over about 0.1 eV.", "The formation energy is relative to fcc Sr (ferromagnetic in r²SCAN, unlike the real metal; the moments lower that metal by about 8 meV per Sr atom) and fcc Au."], "values": {"formation_energy_eV_per_atom": -0.76, "energy_above_hull_meV_per_atom": 32, "cohesive_energy_eV_per_atom": 3.64, "band_gap_eV": 0.0, "states_at_fermi_level_per_eV_per_atom": 0.34, "unenhanced_sommerfeld_coefficient_mJ_per_K2_per_mol_of_atoms": 0.79, "density_g_per_cm3": 10.09, "volume_Å3_per_atom": 26.42, "magnetic_order": "none", "formation_energy_with_spin_orbit_eV_per_atom": -0.755, "band_gap_with_spin_orbit_eV": 0.0, "states_at_fermi_level_with_spin_orbit_per_eV_per_atom": 0.36, "dimensions_of_bonding": 3, "is_polar": false, "nearest_neighbours_Å": {"Au–Au": 2.7, "Sr–Au": 3.3}, "neighbours": {"Sr": "12 Au (8 at 3.30 and 4 at 3.70 Å)", "Au": "3 Au (1 at 2.70 and 2 at 2.71 Å) and 6 Sr (4 at 3.30 and 2 at 3.70 Å)"}, "lowest_mixture_of_other_formulas": [{"formula": "Sr3Au5", "space_group": "Cmcm", "share_of_atoms": 0.593, "formation_energy_eV_per_atom": -0.797, "structure_is_by_analogy": true}, {"formula": "Sr3Au8", "space_group": "Immm", "share_of_atoms": 0.407, "formation_energy_eV_per_atom": -0.647, "structure_is_from": "Alexandria"}], "energy_above_that_mixture_meV_per_atom": -24}, "measured": ["Measured on SrAu2 (Imma): volume 24.15 Å³/atom (diffraction)."], "structure": {"origin_choice": 2, "cell": {"a": 4.257, "c": 17.49}, "sites": [["Sr", "4a", 0, 0.75, 0.125], ["Au", "8e", 0, 0.25, 0.2977]], "relaxed_in": "r²SCAN", "before_relaxation": {"source": "a calculated one from the Alexandria database", "space_group": "I4_1/amd", "origin_choice": 2, "cell": {"a": 4.293, "c": 17.741}, "sites": [["Sr", "4a", 0, 0.75, 0.125], ["Au", "8e", 0, 0.25, 0.2981]]}}, "notes_on_the_results": {"notes": ["The crystal lies 32 meV per atom above another structure of this formula, a measured one (COD 1510467) in space group Imma. That structure has a formation energy of −0.793 eV per atom and 24.8 Å³ per atom, and is listed with 6 atoms in its primitive cell. On its own mesh of k-points, that structure's gap is zero in r²SCAN.", "No lower state came from starting with parallel spins."]}, "run_times": {"relaxation_and_ground_state": ["The learned potential PET-MAD, first guess at the structure, which DFT may not use (6 atoms): 11 s on 4 vCPUs (AMD EPYC).", "r²SCAN single point, 5 runs (6 atoms): from 6 s (64 k-points, spin-polarised) to 11 s (512 k-points) on 4 vCPUs (AMD EPYC), summing to 44 s.", "r²SCAN relaxation (6 atoms, 243 k-points, 5 steps): 11 s on 4 vCPUs (AMD EPYC).", "r²SCAN single point with band energies (6 atoms, 400 k-points, bands at 157 k-points): 24 s on 4 vCPUs (AMD EPYC).", "r²SCAN single point with density of states (6 atoms, 147 k-points, 1,176-point k-mesh for the density of states): 13 s on 4 vCPUs (AMD EPYC).", "r²SCAN+SOC single point with density of states (6 atoms, 147 k-points, 1,176-point k-mesh for the density of states): 16 s on 16 vCPUs (AMD EPYC).", "Together these used 11 vCPU-minutes."]}}